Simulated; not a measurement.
{"material": "amorphous Sn₅₂Zn₄₈ oxide", "nominal_atomic_percent": {"O": 60.32, "Sn": 20.63, "Zn": 19.05}, "how_its_cells_were_made": "The learned potential PET-MAD-S 1.6 cooled 6 melts of about 100 atoms (starting temperature 3300 to 3800 K) at 72 to 220 K/ps, with its pressure corrected to DFT's, to 45% of their starting temperature, and then to 300 K in a few ps. VASP, in r²SCAN+rVV10 without spin, then relaxed each glass's atoms and volume at 0 K. Springs kept the hot anions from pairing. So fast a quench leaves more disorder than a real glass has, and the composition may really crystallise or unmix.", "cells": 6, "density": {"method": "The volume that VASP's r²SCAN+rVV10 gave after the learned potential's quench.", "known_error": "It was 4% from the measured density (root mean square) in 45 oxide glasses and dense films.", "g_per_cm3": 6.19}, "thermal_conductivity": {"method": "Calculated by the harmonic theory of Allen and Feldman, in r²SCAN+rVV10 without spin, by our plane-wave PAW DFT code. That relaxed each cell's atoms again at its volume, to 0.003 eV/Å, and found its force constants by perturbation theory, at 500 eV and Γ. They were interpolated to 4×4×4 wavevectors, with the long-ranged forces of the Born charges. A mode's diffusivity sums its couplings to the others by the heat flux, and we gave that sum's delta function a Gaussian's standard deviation of 0.98 to 1 meV, which is four spacings of the lower half of the modes. The modes have Bose–Einstein statistics, and the structure is frozen at every temperature. Anharmonicity, the long free paths of sound waves, any electrons' heat and a film's interfaces are left out.", "known_error": "It usually reads low, and it failed its check on films. For about 55 bulk oxide glasses at room temperature, it gave a median 0.8 of the measured value, and 0.65 to 1.1 for eight in ten. About a quarter of those were measured as diffusivities, which we multiplied by our own heat capacities. For 19 oxide and nitride films the median was 0.8 too, but that range was 0.5 to 1.6, and it predicted the changes between one laboratory's films no better than assuming none. In–Zn and In–Ga–Zn oxides read 0.45 to 0.75, and no oxide of Hf or Zr could be checked. Other temperatures are nearly unchecked, and the cold values can be much lower still, as Si₃N₄'s was at 100 K.", "numerical_tests": "In tests on three to fourteen oxide cells each, other k-points, a higher cutoff or HSE06 moved the value at 300 K by under 2%. Twice the atoms moved Al₂O₃'s by 2%, and SiO₂'s by −1 ± 8%. VASP's force constants, with our own sum, agreed within 3% in two cells.", "cautions": ["Some of these results are doubtful; see the notes after them."], "at_300_k_w_per_m_k": 0.807, "its_standard_error_over_the_cells": 0.008, "by_cell_at_300_k_w_per_m_k": {"1": 0.779, "2": 0.815, "3": 0.814, "4": 0.799, "5": 0.838, "6": 0.797}, "thermal_diffusivity_at_300_k_mm2_per_s": 0.314, "by_temperature_w_per_m_k": {"100 K": 0.457, "150 K": 0.6, "200 K": 0.696, "250 K": 0.761, "300 K": 0.807, "400 K": 0.862, "500 K": 0.892, "600 K": 0.91}, "notes_on_the_results": {"cautions": ["In cell 5, the Bragg reflections are near or over our limit for a glass, so there may be some crystalline order."]}}, "minimum_thermal_conductivity": {"method": "Cahill and Pohl's formula, for comparison, with the speeds of sound from Voigt's averages of VASP's r²SCAN+rVV10 elastic constants. For those a learned potential proposed how the ions follow a strain.", "known_error": "For about 75 oxides and nitrides, the value at 300 K was a median 1.0 times the measured one, and 0.7 to 1.6 for eight in ten. Such cells' Young's moduli average about a fifth under the measured ones, so the speeds are probably a tenth low.", "longitudinal_and_transverse_speeds_km_per_s": [5.24, 2.65], "at_300_k_w_per_m_k": 0.96, "at_high_temperature_w_per_m_k": 1.1}, "thermodynamics": {"method": "Our harmonic sums over the same r²SCAN+rVV10 modes of our DFT code, at constant volume.", "known_error": "They weren't checked against measurements. They leave out anharmonicity, expansion, the glass transition and the configurational entropy.", "heat_capacity_j_per_g_k": {"100 K": 0.185, "150 K": 0.269, "200 K": 0.333, "250 K": 0.38, "300 K": 0.415, "400 K": 0.458, "500 K": 0.483, "600 K": 0.497}, "vibrational_entropy_at_300_k_j_per_k_and_mole_of_atoms": 21.3, "zero_point_energy_mev_per_atom": 64.2}, "vibrations": {"method": "Our sums over the same harmonic r²SCAN+rVV10 modes and Allen–Feldman diffusivities of our DFT code, with the cells pooled. A participation ratio is 1 where all atoms share a mode's energy equally.", "known_error": "They weren't checked against measurements. In four cells of various glasses, VASP's wavenumbers agreed within about 5 cm⁻¹ (root mean square). So small a cell describes the lowest band poorly, and overstates a localised mode's participation ratio.", "columns": ["per cent of the modes", "their mean diffusivity in mm²/s", "per cent of the conductivity at 300 K", "their mean participation ratio at Γ", "per cent of the infrared intensity at Γ, by the Born charges of every cell"], "by_wavenumber_per_cm": {"0 to 50": [1.5, 0.948, 6.0, 0.17, 0.2], "50 to 100": [8.7, 0.461, 16.3, 0.29, 1.2], "100 to 150": [12.0, 0.401, 19.1, 0.32, 2.1], "150 to 200": [10.1, 0.389, 15.3, 0.38, 3.9], "200 to 250": [9.3, 0.325, 11.3, 0.39, 6.1], "250 to 300": [7.9, 0.253, 7.2, 0.39, 8.2], "300 to 350": [6.2, 0.198, 4.1, 0.32, 8.3], "350 to 400": [5.1, 0.184, 3.0, 0.22, 10.7], "400 to 450": [5.7, 0.201, 3.4, 0.23, 13.4], "450 to 500": [6.2, 0.236, 4.0, 0.25, 12.7], "500 to 550": [6.2, 0.228, 3.5, 0.24, 10.3], "550 to 600": [5.7, 0.215, 2.8, 0.22, 7.7], "600 to 650": [5.3, 0.202, 2.2, 0.2, 6.7], "650 to 700": [4.4, 0.161, 1.3, 0.15, 4.1], "700 to 750": [3.4, 0.089, 0.5, 0.09, 2.6], "750 to 800": [1.7, 0.041, 0.1, 0.04, 1.5], "800 to 850": [0.3, 0.014, 0.0, 0.03, 0.3], "850 to 900": [0.1, 0.005, 0.0, 0.02, 0.1]}}, "dielectric_response": {"method": "Perturbation theory in r²SCAN+rVV10 by our DFT code, on a shifted 2×2×2 mesh, with the ions' part from the harmonic modes at Γ. One soft mode can dominate that part in a cell, so these are medians over every cell.", "known_error": "These weren't themselves checked against measurements. In 356 oxide cells both constants were a median 2% above those of a method in VASP, whose static constant erred by about 25% against measured oxides. That one was 1.6 to 1.8 times too high for five of nine films with much La or Zr, and only 0.4 to 0.6 of the four highest measured constants, those of Nb₂O₅, SrTa₂O₆, LaLuO₃ and a bismuth borate.", "electronic_dielectric_constant": 4.23, "static_dielectric_constant": 14.3, "mean_born_charges_e": {"O": -2.06, "Sn": 3.99, "Zn": 2.2}}, "notes_on_the_results": {"remarks": ["1 of the 6 melts showed Bragg peaks at first, and ended amorphous only when cooled again, faster."]}, "run_times": ["r²SCAN+rVV10 relaxation, perturbation theory with a field and Allen–Feldman sums in our DFT code, 6 runs (98 to 101 atoms): 593 to 767 s each on 16 vCPUs (AMD EPYC, Intel Xeon)."]}